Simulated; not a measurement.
{"formula": "CaSbS2I", "space_group": "C2/m", "property": "relaxed structure and formation energy", "method": {"name": "r²SCAN+rVV10", "program": "our DFT code", "known_error": "On layered crystals in our tests, it missed measured formation enthalpies by 0.08 eV per atom and volumes by 1.9% on average. Its competing phases and elements may have used any of our builds. Put on one zero, their energies agreed within 0.13 meV per atom in nine of ten, but about one magnetic run in fifty ended in another state."}, "notes": ["A learned potential took the relaxation's first steps, and DFT finished it. No distortion of lower symmetry was looked for, except any that an order of spins or orbitals brings, so the crystal may be unstable against one.", "The values with spin–orbit coupling rest on a further run, with no atom moved. All the others leave it out. In our tests on six compounds, our DFT code and VASP differed by 0.01 eV per atom on average in the coupling's effect on the formation energy.", "The hull is built from a list of measured and predicted phases of these elements, in the same method. Most of those were relaxed by a learned potential and then loosely by DFT, which in a few left the potential's cell as it was.", "A label such as Ca1 counts that element's sites, in the structure's order.", "Our list of phases has no other structure of this formula, so none was compared.", "The gap in r²SCAN+rVV10 is typically 20 to 30% too narrow, by our tests.", "With spin–orbit coupling a gap in r²SCAN+rVV10 is usually too narrow, so it needn't be nearer the real one than the gap without."], "values": {"formation_energy_eV_per_atom": -1.196, "energy_above_hull_meV_per_atom": 25, "cohesive_energy_eV_per_atom": 3.72, "band_gap_eV": 1.44, "gap_is_direct": false, "least_direct_gap_eV": 1.46, "density_g_per_cm3": 4.14, "volume_Å3_per_atom": 28.3, "magnetic_order": "none", "formation_energy_with_spin_orbit_eV_per_atom": -1.186, "band_gap_with_spin_orbit_eV": 1.2, "least_direct_gap_with_spin_orbit_eV": 1.24, "dimensions_of_bonding": 2, "is_polar": false, "nearest_neighbours_Å": {"Sb–S": 2.47, "Ca–S": 2.82, "Ca–I": 3.02}, "neighbours": {"Ca1": "6 S (2 at 2.82 and 4 at 2.87 Å) [CaS₆ octahedron, angles 78 to 102°]", "Ca2": "2 S at 2.87 Å and 4 I at 3.02 Å [CaS₂I₄ octahedron, angles 84 to 96°]", "Sb": "5 S (1 at 2.47, 2 at 2.63 and 2 at 3.08 Å)", "S1": "2 Sb at 2.63 Å and 2 Ca at 2.82 and 2.87 Å", "S2": "3 Sb (1 at 2.47 and 2 at 3.08 Å) and 2 Ca at 2.87 Å", "I": "2 Ca at 3.02 Å (84° apart)"}, "lowest_mixture_of_other_formulas": [{"formula": "SbSI", "space_group": "Pnma", "share_of_atoms": 0.6, "formation_energy_eV_per_atom": -0.379, "structure_is_from": "the Materials Project"}, {"formula": "CaS", "space_group": "Fm-3m", "share_of_atoms": 0.4, "formation_energy_eV_per_atom": -2.485, "structure_is_from": "the Materials Project"}], "energy_above_that_mixture_meV_per_atom": 25}, "structure": {"cell": {"a": 13.618, "b": 4.057, "c": 10.27, "beta": 94.11}, "sites": [["Ca", "2a", 0, 0, 0], ["Ca", "2c", 0, 0, 0.5], ["Sb", "4i", 0.293, 0, 0.1758], ["S", "4i", 0.0901, 0, 0.7614], ["S", "4i", 0.3526, 0, 0.9546], ["I", "4i", 0.359, 0, 0.5991]], "relaxed_in": "r²SCAN+rVV10", "before_relaxation": {"source": "a calculated one, made by putting other elements into a structure from the Materials Project or the Crystallography Open Database and relaxing it with the learned potential PET-OMat", "space_group": "C2/m", "cell": {"a": 13.817, "b": 4.102, "c": 10.385, "beta": 94.12}, "sites": [["Ca", "2a", 0, 0, 0], ["Ca", "2c", 0, 0, 0.5], ["Sb", "4i", 0.2934, 0, 0.1744], ["S", "4i", 0.0911, 0, 0.7626], ["S", "4i", 0.3528, 0, 0.9541], ["I", "4i", 0.3608, 0, 0.6003]]}}, "notes_on_the_results": {"notes": ["Through its 6 S, Ca1 shares edges with 2 Ca and 6 Sb, and corners with 2 Ca (Ca–S–Ca 129°) and 4 Sb. Through its 2 S and 4 I, Ca2 shares edges with 2 Ca, and corners with 2 Ca (Ca–S–Ca 129°) and 4 Sb. Through its 5 S, Sb shares edges with 3 Ca and 4 Sb, and corners with 4 Ca.", "The strongest bonds, judged by their lengths, form layers, and the shortest contact between those is Sb–S at 3.08 Å.", "The formation energy is relative to fcc Ca, rhombohedral Sb, orthorhombic S₈ and solid I₂.", "No moments survive from a start with parallel spins.", "The band gap is indirect, from a point near k = (0.35, 0, 0.25) to a point near k = (0.55, 0, 0.04). At their nearest, the two edges' k-points lie 0.15 Å⁻¹ apart. The least direct gap lies at a point near k = (0.46, 0, 0.16). Here k is in the reciprocal axes of the conventional cell."]}, "run_times": {"relaxation_and_ground_state": ["Our DFT code, r²SCAN+rVV10 single point, 2 runs (10 atoms): 9 s (24 k-points) and 10 s (40 k-points, spin-polarised) on 4 vCPUs.", "Our DFT code, r²SCAN+rVV10 relaxation, 2 runs (10 atoms): 34 s (144 k-points, 2 steps) and 42 s (40 k-points, 8 steps) on 4 vCPUs (Intel Xeon).", "Our DFT code, r²SCAN+rVV10 single point with band energies, 3 runs (10 atoms, 40 k-points): from 10 s (bands at 27 k-points) to 23 s (bands at 79 k-points) on 4 vCPUs (Intel Xeon 6975P-C), summing to 44 s.", "Our DFT code, r²SCAN+rVV10+SOC single point with band energies (10 atoms, 24 k-points, bands at 11 k-points): 17 s on 4 vCPUs (Intel Xeon 6975P-C).", "Our DFT code, r²SCAN+rVV10+SOC single point with band energies (10 atoms, 24 k-points, with a search for the band edges over many further k-points): 18 s on 16 vCPUs (AMD EPYC).", "Together these used 15 vCPU-minutes."]}}